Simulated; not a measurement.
{"formula": "TbCu3Fe4O12", "space_group": "Im-3", "property": "Bader charges", "method": {"name": "r²SCAN+U (U = 3 eV on Cu and 2.5 eV on Fe), with Bader's analysis of the density", "program": "our DFT code", "known_error": "In our tests on ten compounds of lanthanides with 4f in the core, our DFT code's charge on the lanthanide was 0.03 to 0.08 e higher than VASP's, and no other element's differed by more."}, "notes": ["A Bader charge is not an oxidation state: in a salt it's usually smaller, and in an alloy it also counts how the atoms share the space.", "Our own script averages the atoms' charges, and gives any maximum of the density on a bond between two like atoms of a non-metal or metalloid to those atoms.", "The remaining notes are on the crystal's structure and ground state.", "The measured crystal that matches it was made under high pressure, and may be only metastable at normal pressure.", "Tb is calculated as trivalent, with its 4f electrons held in the core, so their moment and levels are left out. Its PAW file is pslibrary's, regenerated with an added f projector that was set by agreement with VASP.", "Tb's filled 4f level can really lie above the anions' bands, and narrow the gap greatly.", "In our tests on oxides, the gap in r²SCAN with a U missed measured ones by 0.5 eV on average, and was about as often too wide as too narrow.", "r²SCAN+U can choose the wrong magnetic order, or give one to a crystal that really has none."], "structure": {"cell": {"a": 7.369}, "sites": [["Tb", "2a", 0, 0, 0], ["Cu", "6b", 0, 0.5, 0.5], ["Fe", "8c", 0.25, 0.25, 0.25], ["O", "24g", 0, 0.1653, 0.3078]], "relaxed_in": "r²SCAN+U (U = 3 eV on Cu and 2.5 eV on Fe)", "starting_structure": "a measured one from the Crystallography Open Database"}, "values": {"mean_charges_e": {"Tb": 2.22, "Cu": 1.27, "Fe": 1.93, "O": -1.15}, "mean_basin_volumes_Å3": {"Tb": 13.0, "Cu": 9.1, "Fe": 7.2, "O": 10.9}}, "ground_state": {"method": "r²SCAN+U", "program": "our DFT code", "energy_above_hull_meV_per_atom": 41, "magnetic_order_without_4f_moments": "antiferromagnetic"}, "run_times": {"this_property": ["Our DFT code, r²SCAN+U single point with Bader charges (40 atoms, 5×5×5 k-mesh, spin-polarised): 33 s on 16 vCPUs (AMD EPYC)."]}}